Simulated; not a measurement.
{"formula": "Cs3As", "space_group": "P6_3cm", "property": "relaxed structure and ground state", "method": {"name": "r²SCAN-L", "program": "VASP 6.6.1", "in_general": "The crystal is relaxed with density functional theory in VASP, a plane-wave PAW code, using r²SCAN-L, a meta-GGA functional that takes the density's Laplacian in place of the orbitals' kinetic energy, with spin. DFT starts from a learned potential's guess (PET-MAD or PET-OMat) where that lies near the starting structure, and from the starting structure too where the guess goes far. A few collinear magnetic orders are tried wherever a moment survives, and the relaxation keeps the starting symmetry unless such an order lowers it. All this is at 0 K, for perfectly ordered crystals, without zero-point energy, spin–orbit coupling, a Hubbard U or long-range dispersion forces. VASP gives the energies, forces and stresses, and our own optimiser moves the atoms and the cell, with the stress corrected for the finite cutoff. With moments it converges badly in VASP at these settings. In our tests on 16 small magnets a tenth of its runs failed, and only four crystals had a result after four or more hours on 16 CPUs. Four elements that it doesn't take here converged in it to energies that seem too low by over 0.1 eV per atom, and a compound could do the same.", "caveats": ["In our tests this functional took one or more elements, which it isn't run on, to energies that seem too low by over 0.1 eV per atom. A compound could do the same."]}, "structure": {"cell": {"a": 10.834, "c": 11.214}, "sites": [["Cs", "2a", 0, 0, 0], ["Cs", "4b", "1/3", "2/3", 0.1335], ["Cs", "6c", 0.2902, 0, 0.2476], ["Cs", "6c", 0.3708, 0, 0.9162], ["As", "6c", 0.3262, 0, 0.5818]], "relaxed_in": "r²SCAN-L", "starting_structure": "a measured one from the Crystallography Open Database", "before_relaxation": {"space_group": "P6_3cm", "cell": {"a": 10.783, "c": 11.147}, "sites": [["Cs", "2a", 0, 0, 0], ["Cs", "4b", "1/3", "2/3", 0.1258], ["Cs", "6c", 0.2957, 0, 0.2427], ["Cs", "6c", 0.3669, 0, 0.9112], ["As", "6c", 0.3284, 0, 0.5773]]}}, "values": {"volume_Å3_per_atom": 47.5, "density_g_per_cm3": 4.14, "formation_energy_eV_per_atom": -0.38, "band_gap_eV": 0.17, "least_direct_gap_eV": 0.21, "magnetic_order": "none"}, "measured": ["Measured at an unlisted temperature: a = 10.783 Å and c = 11.147 Å (Hirt and Deiseroth, Zeitschrift für Kristallographie - New Crystal Structures 218, 6, 2003; COD 8100296). The relaxed volume is 1.6% larger. In the measured cell, the relaxed fractional coordinates put every atom within 0.06 Å of its measured place."], "notes_on_the_results": {"notes": ["Relaxed Cs₃As: space group P6_3cm, 24 atoms in the primitive cell, 47.50 Å³ per atom, 4.14 g/cm³", "Neighbours: Cs1 has 3 As at 3.65 Å [CsAs₃, with angles of 114°]. Cs2 has 3 As at 3.70 Å [CsAs₃, with angles of 118°]. Cs3 has 3 As (1 at 3.77 and 2 at 3.84 Å) and 1 Cs at 3.82 Å [CsAs₃, with angles of 106 and 121°; 1 more As at 4.55 Å]. Cs4 has 4 As (1 at 3.77, 1 at 3.78 and 2 at 4.23 Å) and 7 Cs at 3.82 to 4.20 Å [CsAs₄ tetrahedron, uneven bonds, angles 93 to 127°]. As has 10 Cs at 3.65 to 4.23 Å.", "Formation energy: −0.380 eV per atom, from bcc Cs (space group Im-3m) and grey As (space group R-3m).", "Magnetism: no moments survive from a start with parallel spins.", "Band gap (r²SCAN-L): 0.17 eV, indirect, from M to Γ. The least direct gap is 0.21 eV, at Γ."]}, "run_times": {"this_calculation": ["VASP, r²SCAN-L single point (24 atoms, 2×2×2 k-mesh, spin-polarised, light settings): 60 min on 4 vCPUs (AMD EPYC).", "The learned potential PET-OMat, finite-difference Hessian to precondition DFT's relaxation, 2 runs (24 atoms): 9 to 13 s each on 4 vCPUs (AMD EPYC).", "VASP, r²SCAN-L relaxation, 2 runs (24 atoms): 31 min (3×3×3 k-mesh, 3 steps) and 1.7 h (18 k-points, 6 steps) on 16 vCPUs (Intel Xeon).", "VASP, r²SCAN-L single point with band energies (24 atoms, 3×3×3 k-mesh, bands at 64 k-points): 41 min on 16 vCPUs (Intel Xeon).", "Together these used 51 vCPU-hours."]}}